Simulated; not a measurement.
{"formula": "BiFe2I8", "space_group": "Cm", "property": "electric field gradients and quadrupole couplings", "method": {"name": "r²SCAN+U+rVV10 (U = 2.5 eV on Fe)", "program": "dft", "known_error": "In our tests on 74 crystals, none a known magnet or with a U, 83 quadrupole couplings lay typically 10% from the measured ones, but small ones can be far off, and in four salts with nearly degenerate d orbitals Fe's Mössbauer splittings were mostly 1.6 to 3 times too large."}, "notes": ["The gradients are for atoms at rest. Vzz is the tensor's principal value of largest size. A coupling is the size of eQVzz/h, for the isotope's tabulated quadrupole moment Q (Stone, IAEA, INDC(NDS)-0833, 2021, and for Bi arXiv:2503.19488). A site's number counts its element's sites in the structure's order. The gradients are calculated with harder PAW data than usual, which can change the gradients at elements other than Bi by about a tenth.", "Spin–orbit coupling is left out, which can move the gradients at and beside Bi and I. In our tests it moved some heavy elements' by next to nothing, and Bi's in Bi₂Se₃ by over half.", "The gradients are those of the magnetic state, whose order, uneven filling of the orbitals or slight distortion can give a site a gradient or an asymmetry that the structure's symmetry forbids. Where it makes a site's atoms differ, the largest is given. An NQR line leaves out the hyperfine field of that order, which would split it.", "The remaining notes are on the crystal's structure and ground state.", "In our tests on five chlorides and bromides, the gap in r²SCAN with a U was up to 1.5 eV too narrow.", "With spin–orbit coupling a gap in r²SCAN+U+rVV10 is usually too narrow, so it needn't be nearer the real one than the gap without.", "r²SCAN+U+rVV10 can choose the wrong magnetic order, or give one to a crystal that really has none.", "With a U, an order of the d orbitals can distort a crystal far more than it really does."], "caution": "Some of these results are doubtful; see the notes after them.", "structure": {"cell": {"a": 14.969, "b": 8.525, "c": 7.004, "beta": 92.92}, "sites": [["Bi", "2a", 0, 0, 0], ["Fe", "2a", 0.1764, 0, 0.6259], ["Fe", "2a", 0.8183, 0, 0.3905], ["I", "2a", 0.1728, 0, 0.2441], ["I", "2a", 0.3384, 0, 0.7568], ["I", "2a", 0.6579, 0, 0.2688], ["I", "2a", 0.8129, 0, 0.7578], ["I", "4b", 0.0783, 0.2448, 0.7507], ["I", "4b", 0.4045, 0.2578, 0.269]], "relaxed_in": "r²SCAN+U+rVV10 (U = 2.5 eV on Fe)", "starting_structure": "a calculated one from the Alexandria database"}, "values": {"sites": {"Bi": {"Vzz_1e21_V_per_m2": 4.2, "asymmetry": 0.25, "Vzz_axis": "towards a neighbouring I", "isotope": "209Bi", "quadrupole_coupling_size_MHz": 42.9, "highest_NQR_line_MHz": 7.11}, "Fe1": {"Vzz_1e21_V_per_m2": 16.4, "asymmetry": 0.66}, "Fe2": {"Vzz_1e21_V_per_m2": -3.45, "asymmetry": 0.52}, "I1": {"Vzz_1e21_V_per_m2": 43.9, "asymmetry": 0.71, "isotope": "127I", "quadrupole_coupling_size_MHz": 730, "highest_NQR_line_MHz": 202}, "I2": {"Vzz_1e21_V_per_m2": 30.1, "asymmetry": 0.13, "isotope": "127I", "quadrupole_coupling_size_MHz": 501, "highest_NQR_line_MHz": 150}, "I3": {"Vzz_1e21_V_per_m2": 29.7, "asymmetry": 0.01, "isotope": "127I", "quadrupole_coupling_size_MHz": 493, "highest_NQR_line_MHz": 148}, "I4": {"Vzz_1e21_V_per_m2": 33.9, "asymmetry": 0.88, "isotope": "127I", "quadrupole_coupling_size_MHz": 564, "highest_NQR_line_MHz": 152}, "I5": {"Vzz_1e21_V_per_m2": -38.0, "asymmetry": 0.89, "isotope": "127I", "quadrupole_coupling_size_MHz": 632, "highest_NQR_line_MHz": 170}, "I6": {"Vzz_1e21_V_per_m2": -34.1, "asymmetry": 0.27, "isotope": "127I", "quadrupole_coupling_size_MHz": 568, "highest_NQR_line_MHz": 168}}}, "ground_state": {"method": "r²SCAN+U+rVV10", "program": "dft", "energy_above_hull_meV_per_atom": 84, "magnetic_order": "antiferromagnetic"}, "notes_on_the_results": {"notes": ["By Löwdin's projections, Bi's p orbital along the axis of Vzz holds 0.77 electrons, and the two across it 0.78 each on average. These counts move charge from anions to cations, so they compare only between sites with like neighbours, and to about 0.03 electron. In our tests an imbalance of under 0.2 electron followed the gradient poorly.", "Where the asymmetry is near 1, Vzz's sign and axis say little.", "The remaining notes are on the crystal's structure and ground state.", "The crystal's relaxation began in space group C2/m with 11 atoms in the primitive cell, and didn't keep that symmetry.", "The electrons with a U may settle in several states, and this is the lowest that a search found in this cell.", "The ground state's band edges weren't searched for again with spin–orbit coupling, so its gap with that may be too wide."]}, "run_times": {"this_property": ["r²SCAN+U+rVV10 single point with electric field gradients (22 atoms, 48 k-points, spin-polarised, 800 eV cutoff): 7.0 min on 16 vCPUs (AMD EPYC).", "r²SCAN+U+rVV10 single point (22 atoms, 48 k-points, spin-polarised): 6.6 min on 16 vCPUs (Intel Xeon).", "Together these used 3.6 vCPU-hours."]}}